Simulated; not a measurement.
{"formula": "La6Ga2Ge", "space_group": "Immm", "property": "magnetic ground state among collinear orders", "method": {"name": "r²SCAN", "program": "dft", "known_error": "On metals with no moment on V to Ni or in an f shell in our tests, it told rightly whether a magnet has a net moment or is an antiferromagnet in 4 of 7, gave moments to 7 of 18 that have no magnetic order, and made weak magnets' moments several times too large. Its competing phases and elements may have used any of our builds. Put on one zero, their energies agreed within 0.13 meV per atom in nine of ten, but about one magnetic run in fifty ended in another state."}, "notes": ["The moments are spins alone, and a site's is that within a sphere whose radius is about 0.4 of its atom's shortest bond.", "A label such as La1 counts that element's sites, in the structure's order.", "The polarisation is averaged over about 0.1 eV."], "caution": "Some of these results are doubtful; see the notes after them.", "structure": {"cell": {"a": 10.02, "b": 10.422, "c": 10.733}, "sites": [["La", "8l", 0, 0.3051, 0.2454], ["La", "8m", 0.2109, 0, 0.1692], ["La", "8n", 0.2645, 0.3281, 0], ["Ga", "4g", 0, 0.133, 0], ["Ga", "4i", 0, 0, 0.3808], ["Ge", "2b", 0, 0.5, 0.5], ["Ge", "2d", 0.5, 0, 0.5]], "relaxed_in": "r²SCAN", "starting_structure": "a calculated one from the Alexandria database"}, "values": {"magnetic_order": "ferromagnetic", "kind_of_order_is_decided_in_this_method": false, "net_moment_μB_per_formula_unit": 0.47, "magnetisation_T": 0.02, "site_moments_μB": {"La1": 0.03, "La2": 0.04, "La3": 0.03, "Ge1": -0.05}, "spin_polarisation_at_fermi_level_percent": 1, "list_of_orders": [{"order": "parallel spins", "energy_meV_per_magnetic_atom": 0}, {"order": "no moments", "energy_meV_per_magnetic_atom": 0.7}]}, "ground_state": {"method": "r²SCAN", "program": "dft", "energy_above_hull_meV_per_atom": 88}, "notes_on_the_results": {"notes": ["By their coarse meshes of k-points, the list's energies can be several meV off.", "The magnetic order is undecided, since the lowest states are too close to rank with confidence. One of them has no moments, and the values are for another. DFT often gives a metal weak moments that the real one lacks, so this one's may not be real.", "No state is clearly lower than this one, of those found from nine collinear starts. The list's distances and energies, per La, are from rougher runs with fewer k-points, on the structure relaxed from parallel spins. With the full k-points, and relaxed only where that promised a gain, the best other state lies 0.3 meV per La higher. One rougher run, whose opposed spins are slight within the atomic spheres, ended 0.1 meV per La below parallel spins, and isn't counted among the other states."]}}